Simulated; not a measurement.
{"formula": "Ba2Bi2O7", "space_group": "Imma", "property": "point defect", "of": {"defect": "Ba vacancy", "site": ["Ba", "4c", 0.25, 0.25, 0.25]}, "method": {"name": "HSE06 supercell at one k-point, with the atoms held where r²SCAN left them after a search in PBEsol, and corrected for its size", "program": "VASP 6.6.1, with our DFT code for the band gap and the permittivities, and pydefect 0.10.1 for the correction"}, "notes": ["At a charge of 0 or above, the vacancy's holes can bond the anions around it in many ways. So further starting structures brought those anions together, or moved one towards the empty site. The most promising new structures, if any, were also relaxed in r²SCAN, and count where it finds them clearly lower. A still lower one isn't ruled out.", "Each charge's spin was chosen at a k-point that splits degenerate levels, and in PBEsol unless another came close there, so a higher one may be the true one. Only the nearest neighbours are listed, so longer bonds may be left out."], "caution": "Some of these results are doubtful; see the notes after them.", "values": {"host_band_gap_eV": 1.43, "stable_charges": null, "transition_levels": [{"charges": "+2/+1", "above_valence_band_eV": null, "below_conduction_band_eV": null}, {"charges": "+1/-2", "above_valence_band_eV": null, "below_conduction_band_eV": null}]}, "structure": {"cell": {"a": 8.011, "b": 11.038, "c": 8.175}, "sites": [["Ba", "4a", 0, 0, 0], ["Ba", "4c", 0.25, 0.25, 0.25], ["Bi", "4b", 0, 0, 0.5], ["Bi", "4d", 0.25, 0.25, 0.75], ["O", "4e", 0, 0.25, 0.8512], ["O", "8h", 0, 0.0915, 0.2851], ["O", "16j", 0.204, 0.1192, 0.5673]], "relaxed_in": "r²SCAN", "starting_structure": "a guess, made by putting other elements into another crystal's structure, and relaxing or resizing it with learned potentials"}, "ground_state": {"method": "r²SCAN", "program": "our DFT code", "energy_above_hull_meV_per_atom": 0, "magnetic_order": "none"}, "notes_on_the_results": {"notes": ["Charges from +2 to −2 were calculated, in a supercell of 88 atoms whose images lie 11.4 Å apart. There, at one mean-value k-point, away from Γ, VASP relaxed 35 defect structures with PBEsol, and then, with r²SCAN, the best at each charge that the defect held. A relaxation stops, often at its first step in the second functional, once it is predicted to gain under 4 meV more in the first or 8 meV in the second, and that gain is counted. One that runs out of steps may have up to 50 meV left. The size correction (after Kumagai and Oba) uses a static permittivity of 16.5 to 19.4 by axis. Of two sites it is on the one that is lowest at a charge of −2, by 0.27 eV in PBEsol. Its other charges were started only there, and on another site its levels may differ.", "VASP then ran HSE06 on four of the defect's structures and on the perfect cell, with the atoms held. Those are the states that were stable in r²SCAN or might become so, and the hybrid hasn't tested any other charge. The valence-band top is the perfect cell's highest level, moved by r²SCAN's step from its k-point to the true top, and the gap of 1.4 eV is HSE06's by our DFT code. These values leave out spin–orbit coupling, which widens the ground state's gap by 0.03 eV.", "As the Fermi level rises through the gap, the defect's charge seems to go from +2 to +1, then −2. (+2/+1) isn't settled, and came out 1.22 eV above the valence-band top and 0.21 eV below the conduction-band bottom. (+1/−2) isn't settled: at a charge of 0, a further electron may well be held like the one before it, but this method can't show by how much. The charge of +1 may not be stable at all, since the state at a charge of −1 may lie lower. The charge of −2 may not be stable at all, since the state at a charge of 0 may lie lower.", "Counting from the valence-band top, the study from r²SCAN's energies, in the same gap, has (+2/+1) at 1.16 eV; (+1/−2) unsettled at 1.33 eV.", "At a charge of −2, its 8 nearest O (at first 2.67 to 2.99 Å away) move about 0.2 Å outwards. At a charge of +1, with one unpaired electron and 88% of the atoms' spin on two O, one O atom nearby moves 1.9 Å towards the site, and then has 1 O at 1.31 Å. At a charge of +2, with two unpaired electrons and 96% of the atoms' spin on two O, one O atom nearby moves 1.7 Å towards the site, and then has 1 O at 1.23 Å, while one other O atom moves 1.7 Å towards the site.", "At a charge of +2, HSE06 leaves a force of 1.9 eV/Å, net of any in the perfect cell, on an atom, so that state might gain up to some tenths of an eV by relaxing.", "These further numbers aren't settled. By HSE06's own states, at +2, +1, 0 and −2, (+1/−2) lies 0.18 eV below the conduction-band bottom, and (+1/0) lies 0.22 eV inside the conduction band.", "The study in r²SCAN has these doubts, which the hybrid hasn't tested. With the Fermi level at the valence-band top, Bi on Ba's site and a distant vacancy of Bi together cost 1.7 eV less, so there this vacancy may turn into such a pair.", "The remaining notes are on the crystal's structure and ground state.", "At its size, the gap in r²SCAN is typically 20 to 40% too narrow, by our tests, and can be under half the real one."], "on_the_method": {"known_error": "This sort of defect wasn't checked systematically, but donors' levels deeper than 0.1 eV were 0.3 eV from measured ones on average, and anion vacancies' 0.5 eV."}}, "run_times": {"this_property": ["Our DFT code, r²SCAN single point (22 atoms, 3×3×3 k-mesh): 15 s on 4 vCPUs (AMD EPYC).", "Our DFT code, HSE06 single point with band energies (22 atoms, 48 k-points, bands at 3 k-points): 19 min on 16 vCPUs (AMD EPYC).", "Our DFT code, r²SCAN single point with band energies (22 atoms, 4×4×4 k-mesh, bands at 4 k-points): 18 s on 4 vCPUs (AMD EPYC).", "Our DFT code, r²SCAN DFPT Γ-point phonons, permittivity and Born charges with their ground state (22 atoms, 4×4×4 k-mesh, further k-points of its own for the field's response): 2.5 min on 16 vCPUs (AMD EPYC).", "pydefect, finite-size charge corrections, 36 runs: 2 to 5 s each on 4 vCPUs, summing to 1.7 min.", "Its runs, timed or not, include those on the perfect crystal, and the semilocal search for the defect's structures."]}}